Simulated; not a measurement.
{"formula": "Zr2AgIn", "space_group": "I4/mmm", "property": "plasma frequency and Fermi velocity", "method": {"name": "r²SCAN", "program": "The DFT code and BoltzTraP2 26.3.1", "known_error": "In our tests on 28 metals, its plasma frequencies missed the measured ones by 13% in the median and were mostly too high, most of all in the magnets Fe and FeSn, at 1.7 and 2.6 times the measured."}, "notes": ["BoltzTraP2 interpolated the bands from 312 irreducible k-points. The sums over the Fermi surface are at 300 K, without spin–orbit coupling. The plasma frequency is Drude's, unscreened. All electrons are taken to have one mean free path λ, which isn't calculated. Correlations that make electrons heavier are left out.", "These are the figures of the magnetic order that is given, and can change much with that order."], "caution": "The crystal's structure or ground state is in some doubt; see the notes after the results.", "structure": {"cell": {"a": 4.428, "c": 8.577}, "sites": [["Zr", "4d", 0, 0.5, 0.25], ["Ag", "2a", 0, 0, 0], ["In", "2b", 0, 0, 0.5]], "relaxed_in": "r²SCAN", "starting_structure": "a calculated one from the Alexandria database"}, "values": {"plasma_frequency_eV": 4.59, "rms_fermi_velocity_1e5_m_per_s": 5.21, "resistivity_times_mean_free_path_1e-16_ohm_m2": 13.0, "lowest_plasma_frequency_eV": 3.14, "highest_plasma_frequency_eV": 5.16, "resistivity_times_mean_free_path_along_best_axis_1e-16_ohm_m2": 10.5, "resistivity_times_mean_free_path_along_worst_axis_1e-16_ohm_m2": 25.3}, "ground_state": {"method": "r²SCAN", "program": "dft", "energy_above_hull_meV_per_atom": 52, "magnetic_order": "antiferromagnetic", "kind_of_order_is_decided_in_this_method": false}, "notes_on_the_results": {"notes": ["The plasma frequency is 5.16 eV in the ab plane and 3.14 along c, with a root mean square of 4.59. On their own k-mesh, these sums have 0.62 states per eV and atom at the Fermi level.", "The resistivity times λ is 10.5 × 10⁻¹⁶ Ω m² in the ab plane and 25.3 along c, with a harmonic mean of 13.0.", "The remaining notes are on the crystal's structure and ground state.", "The magnetic order is undecided, since the lowest states are too close to rank with confidence. DFT often gives a metal weak moments that the real one lacks, so this one's may not be real."]}, "run_times": {"this_property": ["r²SCAN single point with band energies, 5 runs (8 atoms, 1,600 k-points, spin-polarised): from 32 s (bands at 56 k-points) to 50 s (bands at 320 k-points) on 16 vCPUs (AMD EPYC), summing to 3.3 min.", "BoltzTraP2, band interpolation and Boltzmann transport, 3 runs (8 atoms, 20 bands): from 8 s (126 irreducible k-points) to 11 s (312 irreducible k-points) on 4 vCPUs (AMD EPYC), summing to 28 s.", "Together these used 55 vCPU-minutes."]}}